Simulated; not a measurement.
{"formula": "CsTe4Se2", "space_group": "P1", "property": "orbital make-up of the electronic states", "method": {"name": "r²SCAN+rVV10, with Löwdin's projections of the states", "program": "our DFT code", "known_error": "In our tests on 61 crystals, our DFT code and VASP agreed within 0.05 eV on a centre and 1 point on a share nine times in ten, but another choice of orbitals often changes a share by 10 to 60% of itself, and typically moves a centre by 0.1 eV, or by 0.3 for an early metal's d and 0.7 for a metal's p."}, "notes": ["Our DFT code projects the states on free atoms' orbitals, made orthogonal by Löwdin's method, and our own script averages over energy, so counts and shares are approximate.", "A shell's centre is the mean energy of the middle 80% of its filled states, over all its element's atoms, and its marks are the means around their 10% and 90% points. Its count includes its share of the bonds, so a formally empty shell has one too.", "Energies are from the valence-band top, and states are counted down to −17 eV. A shell may have gaps between its marks, so its centre is a mean and needn't be a level. Weight in a distant band can pull a mark far out, and the centre too.", "The shares of the highest filled and the lowest empty state are means over any states that are degenerate with them. Those within 0.3 eV can differ, since a flatter band nearby can outweigh that state.", "The rest of the states lies in shells that aren't named, such as most elements' outer s, or in no orbital, as between the atoms. Most metals' empty p shells aren't projected on, so their neighbours' counts and shares take in part of that weight.", "The empty d shell of Cs isn't projected on, so the other atoms' shares take in part of that weight.", "These states are calculated without spin–orbit coupling, which would split Cs 5p, Se 4p and Te 5p.", "The remaining notes are on the crystal's structure and ground state.", "Without spin–orbit coupling, a narrow gap in r²SCAN+rVV10 of a compound of Sb, Te, Hg or Tl can be too wide as well as too narrow."], "caution": "The crystal's structure or ground state is in some doubt; see the notes after the results.", "structure": {"cell": {"a": 7.226, "b": 8.436, "c": 9.552, "alpha": 105.97, "beta": 108.8, "gamma": 91.87}, "sites": [["Cs", "1a", 0, 0, 0], ["Cs", "1a", 0.3469, 0.7268, 0.6366], ["Te", "1a", 0.1582, 0.4142, 0.8419], ["Te", "1a", 0.2633, 0.6211, 0.1451], ["Te", "1a", 0.4674, 0.2552, 0.5646], ["Te", "1a", 0.5281, 0.2381, 0.8609], ["Te", "1a", 0.5956, 0.1179, 0.1926], ["Te", "1a", 0.7599, 0.5302, 0.2585], ["Te", "1a", 0.816, 0.7286, 0.5576], ["Te", "1a", 0.8723, 0.1091, 0.4741], ["Se", "1a", 0.0903, 0.425, 0.2659], ["Se", "1a", 0.1773, 0.0066, 0.4065], ["Se", "1a", 0.4886, 0.8177, 0.0333], ["Se", "1a", 0.803, 0.5534, 0.7402]], "relaxed_in": "r²SCAN+rVV10", "starting_structure": "a calculated one from the Alexandria database"}, "values": {"filled_shells": {"Cs 5p": {"electrons_per_atom": 6.0, "centre_eV": -8.34, "lower_mark_eV": -8.5, "upper_mark_eV": -8.1}, "Te 5s": {"electrons_per_atom": 1.9, "centre_eV": -10.97, "lower_mark_eV": -13.5, "upper_mark_eV": -6.5}, "Te 5p": {"electrons_per_atom": 4.0, "centre_eV": -2.68, "lower_mark_eV": -6.3, "upper_mark_eV": -0.6}, "Se 4p": {"electrons_per_atom": 4.5, "centre_eV": -2.43, "lower_mark_eV": -5.7, "upper_mark_eV": -0.5}}, "shares_within_0.3_eV_of_the_valence_band_top_percent": {"Te 5p": 52, "Se 4p": 42, "Te 5s": 3, "the rest": 3}, "shares_within_0.3_eV_of_the_conduction_band_bottom_percent": {"Te 5p": 73, "Se 4p": 14, "Te 5s": 7, "the rest": 6}, "shares_of_the_highest_filled_state_percent": {"Te 5p": 56, "Se 4p": 39, "Te 5s": 3, "the rest": 3}, "shares_of_the_lowest_empty_state_percent": {"Te 5p": 73, "Se 4p": 15, "Te 5s": 7, "the rest": 5}}, "ground_state": {"method": "r²SCAN+rVV10", "program": "our DFT code", "energy_above_hull_meV_per_atom": 56, "magnetic_order": "none"}, "notes_on_the_results": {"notes": ["The highest energy at which Cs 5p holds most of the states is −8.10 eV, and the next band begins 3.00 eV above that.", "The remaining notes are on the crystal's structure and ground state.", "The crystal's relaxation moved far from the starting structure."]}, "run_times": {"this_property": ["Our DFT code, r²SCAN+rVV10 single point with density of states (14 atoms, 80 k-points, 392-point k-mesh for the density of states): 5.4 min on 16 vCPUs (Intel Xeon)."]}}